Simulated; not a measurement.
{"fragment": "SiHCl2", "formula": "SiHCl2", "covered_by": "CO*, 4 in the cell, or 3.0 a nm²", "face": "Mo₃Si(110)", "about": "Part of a network of reactions for the thermal atomic layer deposition of Mo3Si on itself. The slab was cut from the crystal at rev-vdW-DF2's lattice (a = 4.891 Å), and is 6.7 Å thick, with its lowest 44% of atoms held and Si outermost. In rev-vdW-DF2 it had the lowest surface energy of 15 endings of 5 low-index faces that aren't polar, each in its smallest cell, at chemical potentials midway between those of the film's equilibria with its two neighbouring solids. In rev-vdW-DF2's tests of this slab with Cl, CO and an adatom, a finer k-mesh than the energies' moved an energy of adsorption by up to 0.008 eV (0.5%), a wider cell (where the site was the same) by 0.005 eV (0.3%), and more held layers by 0.05 eV (3.1%), where the percentages are of those energies' mean size.", "method": "Plane-wave PAW DFT in our DFT code. rev-vdW-DF2 made the structures and vibrations, from starts that learned potentials proposed, and r²SCAN+rVV10, optB88-vdW and RPBE are single points on those structures. optB88-vdW is close kin to rev-vdW-DF2, so their agreement shows little. RPBE has no dispersion, so it binds large fragments too weakly, to the slab and to each other. A star marks what is adsorbed. Energies are electronic, with no zero-point energy unless they say so. PET-MAD ran with D3 dispersion. The slab is Mo48Si24, with its lowest 32 atoms held, in a cell of 1.35 nm² by 22.5 Å, with a dipole correction. Its k-mesh is 2×2 shifted for structures and 3×3 shifted for energies, which are extrapolated from a Gaussian smearing of 0.2 eV. Each energy had a search for lower electronic states. rev-vdW-DF2's also tested for a magnet, and the other methods have spin only where it found one. In a bond or a structure the slab's atoms are marked (s) and the layer's (l), and z is from the slab's highest atom under the layer alone. Atoms count as bonded within 1.22 times the sum of their covalent radii plus 0.1 Å, and hollows of different stacking aren't told apart. Wavenumbers are with the slab held still, so by the reduced mass the stretch of a bond to one of its atoms is too low, by up to about half where that atom is much the lighter. The layer is held still too, so the stretch of a heavy atom's bond to one of its light atoms can be several times too low. The layer's copies are spectators, and whatever the equation names is added to them. Every structure has that same count, which stay whole on the slab but are arranged anew, and its energy is taken against the layer alone, as its own search arranged it, which needn't be the lowest way. What is added can squeeze the spectators into the rest of a small cell, which can cost more than on a wide face at this coverage. Only a metal atom that is added, bare or in a complex, may bond to spectators, and not if one of its ligands is their like. Any other bond to one counts as another species, and so as another step. Whether such a layer would form, or last at a process's temperature, isn't tested here.", "the_layer_alone_in_rev-vdW-DF2": {"copies_by_their_bonds": {"C to 1 Mo": 4}}, "known_errors": ["Against 9 binding energies of H, O and small molecules on Ru, Rh and Ir, derived from measurements, the mean absolute error was 0.33 eV (29% of the mean size) in rev-vdW-DF2, 0.49 (43%) in r²SCAN+rVV10, 0.33 (29%) in optB88-vdW and 0.29 (25%) in RPBE. In rev-vdW-DF2, all of them were too strong. RPBE's error is mostly that of NH₃ and two alkanes, which it binds too weakly or not at all. In rev-vdW-DF2, 7 differences between them of over 0.2 eV (0.61 on average) were 25% off, and 100% had the right sign. So rev-vdW-DF2 missed our pass mark (0.2 eV and 25%, with differences under 50% off and 85% right in sign). Trends between faces are barely tested. No measured case had a halogen, a precursor or a large ligand, or was on Mo or a compound.", "That check is of clean faces. Among spectators only two values were checked, water's binding among O on Ru and CO's barrier to burning among O on Rh (with 0.44 of a layer, against the measured 0.5), and the mean absolute error was 0.18 eV (20% of the mean size) in rev-vdW-DF2, 0.33 (37%) in r²SCAN+rVV10, 0.18 (21%) in optB88-vdW and 0.27 (30%) in RPBE. These are too few for a pass.", "A lower arrangement may exist. A fragment that is no step's reactant has seldom had such a start.", "Of 161 random states and tops on covered faces, a search twice as long from another seed found one lower by over 0.1 eV for 29 (18%), by 1.12 eV at most, and only a higher one for 25. It found one for 1 of the 2 that had none.", "In 14 random cases with no spin in the narrower cells, VASP's r²SCAN+rVV10 gave the saddles' heights over their two ends within 0.008 eV of this program's on average (1.0% of their mean size), and 0.04 eV at worst."], "search": "The learned potential PET-MAD relaxed 64 starts, and then 32 changes to the lowest. Some were set aside, as it broke up (3 starts); it bonded to a spectator (3 starts). Another learned potential relaxed the lowest again. DFT relaxed 5 of the proposed structures.", "reaction": "2 HCl(g) + SiH4(g) → SiHCl2* + 2.5 H2(g)", "its_energy_eV": {"covered": {"rev-vdW-DF2": -2.81, "r²SCAN+rVV10": -2.87, "optB88-vdW": -2.81, "RPBE": -1.92, "range": "0.95 eV, 37% of their mean size (0.06 eV without RPBE)", "signs": "agree"}, "clean": {"rev-vdW-DF2": -2.85, "r²SCAN+rVV10": -2.9, "optB88-vdW": -2.84, "RPBE": -2.02}}, "rise_from_the_clean_face_eV": {"rev-vdW-DF2": 0.04, "r²SCAN+rVV10": 0.03, "optB88-vdW": 0.03, "RPBE": 0.1, "range": "0.07 eV, of values near zero (0.01 eV without RPBE)", "signs": "too near zero to tell"}, "in_rev-vdW-DF2": {"bonded": "Si to 2 Mo and 2 Si; H to 1 Mo", "bonded_on_the_clean_face": "Si to 2 Mo and 2 Si; H to 1 Mo", "bonds_to_the_slab_Å": {"Si2–Mo(s)": [2.48, 2.8], "Si2–Si(s)": [2.73, 2.79], "H3–Mo(s)": [1.86]}, "own_bonds_Å": {"Cl1–Si2": 2.1, "Si2–H3": 1.69, "Si2–Cl4": 2.12}, "bader_charge_e": -0.4, "bader_charges_e": {"Cl1": -0.7, "Si2": 1.56, "H3": -0.55, "Cl4": -0.71}, "work_function_eV": {"the_layer_alone": 5.27, "with_it": 5.55}, "wavenumbers_cm-1": "41 68 82 130 136 207 252 461 486 675 1224 1427", "to_the_nearest_spectators_Å": ["Cl1–O(l) 3.24", "Cl1–O(l) 4.61", "H3–C(l) 5.06"], "structure_Å": "Cl1 0.00 0.00 3.14; Si2 -0.02 -1.53 1.70; H3 -1.69 -1.49 1.41; Cl4 -0.09 -3.24 2.96; Mo(s) -1.84 -1.60 -0.43; Mo(s) 1.22 -1.38 -0.44; Si(s) -0.23 -3.60 -0.06; Si(s) -0.30 0.64 -0.04; O(l) -2.77 1.63 2.73; O(l) 2.17 4.05 2.76; C(l) -5.91 1.29 1.61"}, "run_times": ["a search for a fragment's layers with the learned potential PET-MAD (112 atoms): 2,717 s on 16 vCPUs (AMD EPYC).", "anneals by molecular dynamics, and relaxations with a learned potential, and not DFT (80 atoms): 145 s on one shared H100.", "relaxations with a learned potential, and not DFT, 2 runs (80 to 84 atoms): 2 s each on one shared H100.", "rev-vdW-DF2 relaxation of a slab in our DFT code, 10 runs (80 to 84 atoms): 59 to 157 s each on 16 vCPUs (AMD EPYC, Intel Xeon).", "rev-vdW-DF2 single point on a slab in our DFT code, with a search for lower electronic states, 4 runs (80 to 84 atoms): 21 to 348 s each on 16 vCPUs (AMD EPYC).", "a search for a fragment's poses with the learned potential PET-MAD (76 atoms): 436 s on 16 vCPUs (AMD EPYC).", "a search for a fragment's poses among spectators with the learned potential PET-MAD (84 atoms): 303 s on 16 vCPUs (Intel Xeon).", "r²SCAN+rVV10 single point on a slab in our DFT code, with a search for lower electronic states, 2 runs (80 to 84 atoms): 142 to 187 s each on 16 vCPUs (AMD EPYC).", "optB88-vdW single point on a slab in our DFT code, with a search for lower electronic states, 2 runs (80 to 84 atoms): 48 to 62 s each on 16 vCPUs (AMD EPYC).", "RPBE single point on a slab in our DFT code, with a search for lower electronic states, 2 runs (80 to 84 atoms): 64 to 108 s each on 16 vCPUs (AMD EPYC, Intel Xeon).", "rev-vdW-DF2 force constants of an adsorbate by finite differences in our DFT code (84 atoms): 1,052 s on 16 vCPUs (Intel Xeon)."]}